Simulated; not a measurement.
{"material": "amorphous Si₆₉Zr₁₅Y₉B₇ oxide", "family": "silicate glasses and oxynitrides", "design": {"base": "Si", "second": "B", "second_percent": 7, "third": "Y", "third_percent": 9, "fourth": "Zr", "fourth_percent": 15, "nitrogen": 0}, "nominal_atomic_percent": {"B": 2.4, "O": 65.75, "Si": 23.63, "Y": 3.08, "Zr": 5.14}, "method": "One cell of this glass, which learned potentials quenched from the melt and DFT then relaxed. One cell's values scatter about the glass's. Springs kept the hot anions from pairing. So fast a quench leaves more disorder than a real glass has, and the composition may really crystallise or unmix. VASP then calculated the cells in r²SCAN+rVV10 at one k-point, without spin. A cell counts as relaxed if no force is over 0.15 eV/Å. A learned potential proposes how the ions follow a strain or a field, and directions in which it slides are pinned. That can leave one cell's modulus a fifth too high. The moduli are Voigt's averages, an upper bound. Neighbours are counted within 1.32 times the cation's usual distance to its three nearest anions, and their means are over the cations. The mean bond length averages each kind of bond's median. The formation energy is from the elements' crystals and molecules, whose runs had their own cutoff and k-meshes, with no correction. The electrons' responses are plain r²SCAN's. The spectrum is of independent electrons on a finer mesh, with the empty bands raised by HSE06's shift. Tauc's line is fitted where α is 30,000 to 200,000 per cm, and no gap is given where it ends well below the cells' lowest transitions. The index is at 633 nm, from ε∞ in a finite field, with that spectrum's dispersion.", "check_against_measurements": {"summary": "Against measurements on dense films and bulk glasses of oxides and oxynitrides, this method's mean error, and its root-mean-square error in a change, were: density 1% low and 5% (45 cases); Young's modulus 18% low and 21% (29 cases); index 1% high and 3% (34 cases); dielectric constant κ 3% low and 37% (76 cases); Tauc gap 13% low and 23% (31 cases, and 1 with no value). Over amorphous materials of all sorts, they were 1% high and 2% for 50 bond lengths, and 1% high and 13% for 53 coordination numbers. No formation energy or thermal conductivity was compared.", "properties": {"density": {"bar": "met", "least_change_taken_as_resolved": "12%"}, "Young's modulus": {"bar": "missed, with an error in a change of 21% (23% among films), against a bar of 11% and 64% for predicting no change", "least_change_taken_as_resolved": "26%"}, "refractive index": {"bar": "missed, with an error in a change of 4.1% among films, against a bar of 3.5% and 19% for predicting no change", "least_change_taken_as_resolved": "7%"}, "dielectric constant κ": {"bar": "missed, with an error in a change of 37% (45% among films), against a bar of 15% and 90% for predicting no change", "least_change_taken_as_resolved": "45%"}, "Tauc gap": {"bar": "missed, with an error in a change of 23%, against a bar of 9% and 39% for predicting no change", "least_change_taken_as_resolved": "26%"}, "mean bond length": {"bar": "missed, with an error in a change of 2.7% among films, against a bar of 2% and 22% for predicting no change", "least_change_taken_as_resolved": "4%"}, "mean coordination number": {"bar": "missed, with an error in a change of 13% (15% among films), against a bar of 10% and 69% for predicting no change", "least_change_taken_as_resolved": "17%"}}}, "atoms_in_the_cell": {"B": 3, "O": 67, "Si": 24, "Y": 3, "Zr": 5}, "density_g_per_cm3": 3.02, "youngs_modulus_gpa": 83.751, "mean_coordination": 4.486, "mean_bond_length_angstrom": 1.811, "formation_energy_ev_per_atom": -3.083, "static_dielectric_constant": 6.509, "refractive_index": 1.634, "tauc_gap_ev": 6.056, "bulk_modulus_gpa": 57.868, "shear_modulus_gpa": 33.267, "electronic_dielectric_constant": 2.626, "hse06_gap_between_levels_at_gamma_ev": 5.327, "failures": [], "structure_from_the_learned_potential": {"cubic_cell_side_angstrom": 11.141, "positions_angstrom": {"B": [[2.503, 4.319, 2.208], [4.862, 7.917, 0.248], [6.516, 8.087, 6.213]], "O": [[2.81, 4.736, 7.616], [5.624, 3.916, 6.141], [1.718, 7.982, 9.079], [8.506, 8.597, 9.584], [9.331, 7.563, 3.277], [8.834, 4.213, 2.024], [0.61, 7.096, 4.059], [7.673, 3.73, 4.417], [6.293, 11.095, 1.438], [3.321, 5.698, 10.03], [1.589, 1.725, 4.18], [7.214, 5.64, 6.274], [7.159, 6.648, 9.964], [9.845, 7.293, 5.801], [2.324, 4.448, 0.843], [1.772, 9.648, 0.082], [7.377, 3.751, 11.03], [0.689, 4.09, 6.124], [10.648, 8.568, 10.448], [5.096, 6.719, 0.886], [2.492, 10.444, 3.993], [7.089, 3.926, 8.457], [3.263, 7.547, 3.518], [9.709, 6.088, 9.845], [7.805, 0.842, 6.942], [9.985, 3.669, 10.838], [5.119, 3.573, 10.135], [10.303, 8.984, 7.789], [5.777, 5.513, 3.866], [6.512, 8.082, 4.931], [10.193, 2.036, 6.424], [2.269, 8.366, 6.531], [7.913, 0.181, 3.567], [1.432, 7.016, 0.369], [0.242, 0.602, 0.787], [7.211, 8.901, 2.499], [9.257, 9.97, 5.652], [3.707, 0.088, 1.825], [8.609, 7.381, 0.85], [6.53, 10.355, 8.62], [7.075, 1.55, 9.502], [4.691, 11.05, 10.461], [1.106, 2.446, 8.149], [4.772, 9.017, 1.029], [7.739, 8.286, 7.016], [2.518, 5.974, 5.509], [2.321, 0.937, 10.26], [3.151, 3.458, 5.306], [4.184, 1.342, 4.111], [9.899, 5.117, 4.182], [10.884, 0.003, 3.876], [10.199, 4.068, 8.193], [3.125, 3.195, 2.626], [3.144, 10.305, 8.426], [9.007, 10.971, 9.141], [5.286, 10.176, 3.64], [1.049, 11.027, 6.117], [4.857, 7.919, 10.006], [0.279, 10.615, 9.384], [2.025, 5.251, 3.045], [5.305, 5.734, 8.236], [9.461, 9.803, 1.678], [4.096, 1.68, 8.541], [5.431, 8.053, 7.1], [9.644, 2.298, 3.675], [8.76, 1.76, 1.024], [0.913, 4.896, 9.903]], "Si": [[11.117, 3.08, 7.22], [2.248, 4.487, 6.13], [10.21, 6.707, 4.326], [3.887, 11.04, 3.439], [1.964, 5.619, 10.923], [10.441, 4.657, 9.658], [1.111, 11.091, 10.762], [2.133, 6.57, 4.012], [7.631, 0.405, 8.479], [9.95, 9.637, 9.314], [8.749, 8.435, 2.078], [9.074, 3.822, 3.593], [8.75, 3.311, 0.687], [6.301, 4.791, 7.345], [3.629, 0.389, 9.318], [9.297, 8.634, 6.494], [8.668, 7.165, 10.409], [4.845, 10.663, 0.839], [1.206, 0.185, 4.554], [3.016, 2.465, 4.075], [6.63, 3.045, 9.745], [6.54, 4.728, 4.999], [1.13, 8.312, 10.545], [6.755, 10.458, 2.88]], "Y": [[5.344, 7.5, 3.219], [2.768, 3.197, 9.192], [3.295, 6.963, 7.727]], "Zr": [[6.493, 8.458, 8.787], [9.892, 0.561, 2.14], [1.455, 9.707, 7.538], [5.382, 5.589, 10.299], [9.087, 0.8, 5.363]]}}, "structure_relaxed_by_dft": {"cubic_cell_side_angstrom": 11.12, "positions_angstrom": {"B": [[2.467, 4.285, 2.203], [4.836, 7.882, 0.253], [6.52, 8.071, 6.203]], "O": [[2.836, 4.728, 7.607], [5.611, 3.914, 6.142], [1.715, 7.964, 9.084], [8.48, 8.622, 9.586], [9.335, 7.591, 3.299], [8.767, 4.235, 2.02], [0.633, 7.088, 4.055], [7.681, 3.707, 4.44], [6.274, 11.076, 1.427], [3.324, 5.652, 10.043], [1.577, 1.709, 4.209], [7.209, 5.635, 6.272], [7.154, 6.661, 9.989], [9.856, 7.28, 5.81], [2.255, 4.4, 0.842], [1.764, 9.631, 0.111], [7.293, 3.763, 11.019], [0.71, 4.107, 6.104], [10.619, 8.554, 10.44], [5.069, 6.682, 0.896], [2.459, 10.406, 3.99], [7.066, 3.917, 8.457], [3.276, 7.55, 3.478], [9.691, 6.12, 9.762], [7.77, 0.873, 6.916], [9.904, 3.718, 10.795], [5.063, 3.533, 10.1], [10.294, 8.959, 7.792], [5.789, 5.494, 3.85], [6.539, 8.068, 4.915], [10.183, 2.049, 6.375], [2.289, 8.331, 6.516], [7.885, 0.191, 3.555], [1.423, 6.988, 0.383], [0.268, 0.651, 0.794], [7.208, 8.886, 2.478], [9.234, 9.962, 5.662], [3.681, 0.072, 1.816], [8.652, 7.36, 0.866], [6.513, 10.33, 8.582], [7.06, 1.534, 9.496], [4.692, 11.004, 10.427], [1.104, 2.45, 8.125], [4.764, 8.985, 1.03], [7.739, 8.259, 7.025], [2.561, 5.965, 5.482], [2.342, 0.926, 10.23], [3.166, 3.44, 5.297], [4.173, 1.309, 4.105], [9.889, 5.122, 4.163], [10.836, 0.004, 3.871], [10.164, 4.07, 8.143], [3.091, 3.157, 2.623], [3.144, 10.258, 8.398], [9.001, 10.975, 9.09], [5.267, 10.131, 3.621], [1.009, 10.98, 6.121], [4.829, 7.878, 9.989], [0.28, 10.606, 9.391], [2.034, 5.244, 3.033], [5.319, 5.745, 8.252], [9.454, 9.809, 1.66], [4.109, 1.662, 8.499], [5.431, 8.039, 7.082], [9.64, 2.309, 3.624], [8.726, 1.782, 0.999], [0.895, 4.897, 9.863]], "Si": [[11.103, 3.089, 7.186], [2.276, 4.488, 6.117], [10.215, 6.709, 4.326], [3.858, 10.988, 3.431], [1.948, 5.588, 10.904], [10.403, 4.676, 9.603], [1.126, 11.081, 10.754], [2.158, 6.565, 3.994], [7.608, 0.406, 8.449], [9.933, 9.64, 9.306], [8.755, 8.434, 2.079], [9.06, 3.832, 3.579], [8.688, 3.339, 0.677], [6.289, 4.793, 7.344], [3.642, 0.369, 9.276], [9.288, 8.617, 6.497], [8.676, 7.183, 10.395], [4.825, 10.63, 0.831], [1.177, 0.167, 4.56], [3.01, 2.437, 4.079], [6.58, 3.015, 9.724], [6.539, 4.713, 4.999], [1.124, 8.292, 10.551], [6.734, 10.436, 2.865]], "Y": [[5.357, 7.485, 3.209], [2.776, 3.179, 9.181], [3.305, 6.951, 7.757]], "Zr": [[6.471, 8.435, 8.786], [9.876, 0.596, 2.123], [1.445, 9.652, 7.527], [5.408, 5.542, 10.316], [9.048, 0.815, 5.344]]}}, "run_times": ["melt and quench on the learned potential PET-MAD-S 1.6 (with VASP's single points, to correct its pressure), 6 runs (100 to 102 atoms): 5,758 to 8,012 s each on 4 vCPUs (AMD EPYC).", "r²SCAN+rVV10 relaxation in VASP, 6 runs (100 to 102 atoms): 337 to 1,349 s each on 16 vCPUs (AMD EPYC, Intel Xeon).", "r²SCAN response to a field in VASP, 4 runs (100 to 102 atoms): 1,146 to 2,161 s each on 16 vCPUs (AMD EPYC, Intel Xeon).", "r²SCAN+rVV10 force constants in VASP, 4 runs (100 to 102 atoms): 416 to 965 s each on 16 vCPUs (AMD EPYC, Intel Xeon).", "r²SCAN+rVV10 elastic constants in VASP, 6 runs (100 to 102 atoms): 692 to 1,207 s each on 16 vCPUs (AMD EPYC, Intel Xeon).", "HSE06 levels in VASP, 4 runs (100 to 102 atoms): 198 to 308 s each on 16 vCPUs (AMD EPYC, Intel Xeon).", "r²SCAN optical spectrum in VASP, 4 runs (100 to 102 atoms): 542 to 830 s each on 16 vCPUs (AMD EPYC, Intel Xeon).", "r²SCAN response to a field in VASP (again, by damped steps, as the Born charges had missed their sum rule), 2 runs (100 to 102 atoms): 1,642 to 3,893 s each on 16 vCPUs (AMD EPYC)."]}